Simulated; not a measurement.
{"material": "amorphous SiO₂/largely crystalline HfO₂ with an oxide layer of 75% Li and 25% V", "family": "dipole layers between amorphous silica and largely crystalline hafnia", "design": {"dopant": "V", "codopant": "Li", "share": 75}, "added_cations_1e14_per_cm2": {"Li": 5.44, "V": 1.81}, "method": "Learned potentials made this structure. NEP89 quenched the two films, and PET-MAD relaxed them, and then, with every mass set to 25 u, melted the middle of the stack at 5000 K, held it at 3200 K for 4.5 ps, cooled it to 1400 K in 9 ps and then to 100 K, and relaxed it. r²SCAN at 500 eV (PAW, Γ point, dipole correction) then relaxed it for up to 12 steps, towards 0.12 eV/Å. Atoms tagged 0 stayed where the potentials put them, and those tagged 2 moved as one body. The undoped stacks' and crystalline oxides' values were calculated beforehand in the DFT code, with the same PAW files. A threshold shift is the vacuum step of a blank, which is the same stack with a layer of HfO₂, less this stack's.", "check_against_measurements": "This method missed its check: for six elements, differences between mean shifts were 0.32 V off, where 0.25 was allowed and predicting no change gives 0.44. That supports a large change's direction, and not its size. The other quantities are unchecked. No measured shift was compared for Li. No measured shift was compared for V.", "limits": "There is no silicon channel, gate metal or fixed charge, and the layer was put at the interface by hand. The potentials have no explicit long-range electrostatics. PET-MAD's energies favour large dipoles more than r²SCAN's do, so it probably exaggerates differences between layers. The slab's free faces can set its gap. The melt's height is fixed by an assumed volume for each oxide, which the added thickness mostly repeats.", "note": "This is one small glass. Its step scatters from glass to glass by 0.6 to 1.2 V, depending on the layer, so only the mean of many is a prediction. A state's shares are as the DFT code divides it among the atoms, and another division would give other shares.", "zero_of_the_shifts": "The blank only adds HfO₂ to HfO₂, which should shift nothing, yet its vacuum step lies 0.26 ± 0.05 V from that of the stack with no layer, for an unknown cause. So the zero of these shifts is unsure by about that much, and those from the blank were mostly more negative than the measured ones.", "threshold_shift_of_all_cells_V": {"mean": -0.813, "standard_error": 0.087, "cells": 126, "mean_from_the_stack_with_no_layer": -0.547}, "r2SCAN": {"vacuum_step_hafnia_less_silica_eV": 0.453, "slab_gap_eV": 2.73, "highest_filled_state_shares": {"Si": 0.0, "O": 0.94, "Hf": 0.06, "Li": 0.0, "V": 0.0}, "lowest_empty_state_shares": {"Si": 0.01, "O": 0.27, "Hf": 0.02, "Li": 0.01, "V": 0.69}, "threshold_shift_V": -1.926, "largest_force_left_eV_per_angstrom": 0.081, "dopants": {"Li": {"effective_coordination_number": 3.55, "oxygen_bond_angstrom": 2.019, "share_of_its_oxygens_on_Si": 0.5, "share_of_its_oxygens_on_Hf": 0.44}, "V": {"effective_coordination_number": 3.87, "oxygen_bond_angstrom": 1.727, "share_of_its_oxygens_on_Si": 0.33, "share_of_its_oxygens_on_Hf": 0.33}}, "Si_O_Si_bridges": 45, "oxygens_on_one_Si": 6, "O_O_bonds": 0}, "structure_from_the_learned_potentials": {"cell_angstrom": [10.5, 10.5, 28.0], "elements": "Si Si O O O O O Si O O Si O O O Si O O O Si O O Si Si O O O O Si O O O O Si O Si O Si O Si O O O O O Si O Si Si Si O O Si Si O O O O O O Si O O O O O Si O Si Si O Si O O O O Hf O Hf Hf Hf O O O O O O Hf Hf Hf O O O Hf Hf Hf O O O O O Hf O O O O Hf Hf O O Hf O Hf O O O Hf Hf O O O Hf Hf O O Hf O Hf Hf O Hf O Hf O O O O O O O O O O O O Li O Li O V O O Li O Li O V O Li Li O", "tags": "0001110101000000110010010001101100011110110111111000000001011011000101102221221221121121121221121121222211112222121212121211112221221111111122221111111111111111", "positions_angstrom": [[7.484, 8.54, 6.17], [7.099, 0.85, 6.159], [1.597, 6.34, 5.828], [5.824, 0.384, 12.141], [5.345, 4.746, 12.018], [0.098, 8.309, 10.676], [4.735, 9.194, 8.837], [1.548, 7.746, 10.961], [6.748, 2.186, 5.292], [0.074, 0.44, 11.009], [2.865, 2.581, 6.295], [6.34, 3.605, 7.403], [8.898, 7.745, 6.217], [1.711, 3.65, 5.858], [1.023, 4.974, 6.469], [5.766, 0.5, 7.058], [2.676, 4.97, 12.407], [8.016, 4.556, 11.795], [5.43, 6.338, 5.934], [4.28, 2.982, 5.655], [6.48, 2.582, 10.878], [6.027, 9.98, 8.309], [9.657, 0.68, 7.989], [10.037, 2.902, 11.344], [5.428, 6.012, 7.549], [2.886, 7.628, 7.785], [1.308, 4.886, 8.071], [3.877, 4.052, 11.908], [1.673, 6.314, 10.119], [9.919, 5.189, 6.278], [6.604, 0.299, 9.572], [10.472, 5.24, 12.476], [6.574, 5.019, 8.185], [10.076, 2.051, 8.783], [5.82, 3.424, 5.862], [1.791, 2.168, 10.162], [5.779, 1.099, 10.737], [3.912, 2.713, 12.79], [1.413, 5.73, 13.072], [6.456, 7.503, 5.504], [4.305, 1.346, 10.012], [9.836, 5.049, 9.937], [7.07, 8.876, 7.718], [1.684, 7.294, 12.535], [6.589, 4.152, 11.155], [6.437, 4.946, 9.749], [9.577, 4.431, 11.418], [4.581, 2.357, 14.271], [9.626, 9.64, 10.664], [3.097, 2.569, 7.894], [2.08, 8.963, 5.698], [1.762, 10.338, 6.529], [2.645, 7.499, 6.18], [8.332, 1.097, 7.179], [2.472, 10.2, 7.973], [7.482, 9.965, 5.358], [10.321, 6.966, 8.228], [2.634, 8.662, 10.204], [4.007, 6.961, 5.491], [0.485, 5.815, 9.141], [3.68, 2.975, 15.47], [2.395, 1.121, 5.774], [9.357, 9.984, 9.055], [3.661, 3.86, 10.244], [0.201, 0.15, 6.858], [9.241, 6.435, 7.107], [7.943, 5.784, 7.798], [0.225, 1.871, 10.31], [3.154, 8.936, 8.706], [8.525, 9.357, 11.739], [3.226, 2.417, 9.516], [5.884, 4.93, 5.206], [5.628, 4.254, 20.778], [5.63, 7.755, 20.771], [8.156, 0.761, 20.972], [0.461, 7.664, 18.566], [8.153, 7.759, 20.969], [4.372, 0.754, 22.355], [5.596, 0.916, 18.59], [9.621, 4.257, 22.367], [2.902, 7.751, 20.962], [3.839, 9.132, 12.506], [1.433, 7.997, 16.895], [0.381, 0.767, 20.773], [1.78, 3.972, 17.02], [1.497, 6.017, 19.2], [4.373, 4.252, 22.36], [8.275, 2.396, 17.349], [10.373, 8.708, 15.585], [5.662, 2.506, 22.735], [9.179, 0.542, 17.688], [0.377, 4.255, 20.784], [9.622, 7.758, 22.356], [9.899, 5.25, 15.529], [0.618, 4.292, 18.563], [3.222, 2.5, 22.79], [1.157, 9.514, 19.146], [8.619, 9.627, 15.237], [0.413, 9.509, 22.718], [9.402, 8.412, 17.523], [1.79, 9.505, 21.251], [0.379, 7.753, 20.773], [2.906, 0.758, 20.964], [3.223, 9.502, 22.776], [1.592, 0.757, 17.069], [0.37, 0.868, 18.664], [5.697, 4.411, 18.669], [7.907, 5.341, 14.781], [8.472, 6.013, 22.788], [9.625, 0.758, 22.358], [5.632, 0.765, 20.776], [1.786, 2.505, 21.264], [10.09, 5.712, 17.443], [5.661, 9.506, 22.722], [6.74, 3.974, 16.913], [7.038, 6.007, 21.26], [2.927, 2.309, 17.279], [8.153, 4.258, 20.981], [6.806, 0.92, 16.966], [3.223, 6.007, 22.786], [5.442, 7.581, 18.536], [7.04, 9.509, 21.259], [1.713, 2.455, 19.122], [6.059, 3.111, 14.302], [7.751, 9.537, 17.024], [6.954, 2.494, 19.09], [4.37, 7.752, 22.35], [1.785, 6.002, 21.263], [8.474, 9.508, 22.787], [2.903, 9.495, 16.563], [0.412, 6.009, 22.734], [7.038, 2.508, 21.265], [3.832, 8.571, 18.088], [9.723, 2.799, 18.668], [6.628, 9.597, 19.021], [6.462, 8.011, 16.874], [6.853, 6.002, 19.199], [9.314, 3.363, 15.946], [1.335, 5.395, 14.63], [4.434, 2.744, 18.546], [8.474, 2.507, 22.794], [5.661, 6.006, 22.727], [0.414, 2.504, 22.737], [2.902, 4.254, 20.978], [3.259, 5.51, 9.126], [4.096, 0.556, 17.306], [8.264, 8.113, 13.411], [4.508, 5.814, 18.109], [6.481, 4.562, 15.243], [4.087, 8.86, 15.074], [5.237, 5.615, 15.183], [2.881, 4.812, 15.704], [4.72, 0.79, 14.445], [5.588, 7.623, 15.232], [6.344, 8.749, 13.682], [4.932, 9.68, 13.577], [9.826, 7.121, 14.627], [7.45, 10.274, 12.853], [2.532, 8.664, 13.75], [1.468, 9.58, 14.91]]}, "structure_after_r2SCAN": {"cell_angstrom": [10.5, 10.5, 28.0], "elements": "Si Si O O O O O Si O O Si O O O Si O O O Si O O Si Si O O O O Si O O O O Si O Si O Si O Si O O O O O Si O Si Si Si O O Si Si O O O O O O Si O O O O O Si O Si Si O Si O O O O Hf O Hf Hf Hf O O O O O O Hf Hf Hf O O O Hf Hf Hf O O O O O Hf O O O O Hf Hf O O Hf O Hf O O O Hf Hf O O O Hf Hf O O Hf O Hf Hf O Hf O Hf O O O O O O O O O O O O Li O Li O V O O Li O Li O V O Li Li O", "tags": "0001110101000000110010010001101100011110110111111000000001011011000101102221221221121121121221121121222211112222121212121211112221221111111122221111111111111111", "positions_angstrom": [[7.484, 8.54, 6.17], [7.099, 0.85, 6.159], [1.597, 6.34, 5.828], [5.899, 0.566, 12.162], [5.348, 4.87, 11.945], [0.012, 8.33, 10.652], [4.735, 9.194, 8.837], [1.48, 7.812, 10.909], [6.748, 2.186, 5.292], [0.132, 0.445, 10.948], [2.865, 2.581, 6.295], [6.34, 3.605, 7.403], [8.898, 7.745, 6.217], [1.711, 3.65, 5.858], [1.023, 4.974, 6.469], [5.766, 0.5, 7.058], [2.69, 5.111, 12.366], [8.034, 4.599, 11.8], [5.43, 6.338, 5.934], [4.28, 2.982, 5.655], [6.523, 2.668, 10.798], [6.027, 9.98, 8.309], [9.657, 0.68, 7.989], [10.036, 2.914, 11.351], [5.428, 6.012, 7.549], [2.886, 7.628, 7.785], [1.308, 4.886, 8.071], [3.875, 4.191, 11.833], [1.641, 6.364, 10.102], [9.919, 5.189, 6.278], [6.589, 0.321, 9.564], [10.494, 5.312, 12.434], [6.574, 5.019, 8.185], [10.076, 2.051, 8.783], [5.82, 3.424, 5.862], [1.799, 2.255, 10.162], [5.815, 1.19, 10.719], [3.916, 2.825, 12.655], [1.426, 5.88, 13.012], [6.456, 7.503, 5.504], [4.329, 1.434, 10.012], [9.834, 5.028, 9.917], [7.07, 8.876, 7.718], [1.69, 7.431, 12.471], [6.607, 4.225, 11.146], [6.472, 5.009, 9.74], [9.588, 4.449, 11.419], [4.57, 2.587, 14.173], [9.595, 9.701, 10.663], [3.097, 2.569, 7.894], [2.08, 8.963, 5.698], [1.762, 10.338, 6.529], [2.645, 7.499, 6.18], [8.332, 1.097, 7.179], [2.472, 10.2, 7.973], [7.482, 9.965, 5.358], [10.321, 6.966, 8.228], [2.578, 8.711, 10.173], [4.007, 6.961, 5.491], [0.475, 5.81, 9.138], [3.637, 3.315, 15.274], [2.395, 1.121, 5.774], [9.323, 9.999, 9.045], [3.65, 3.974, 10.173], [0.201, 0.15, 6.858], [9.241, 6.435, 7.107], [7.943, 5.784, 7.798], [0.245, 1.904, 10.307], [3.154, 8.936, 8.706], [8.488, 9.52, 11.746], [3.236, 2.492, 9.519], [5.884, 4.93, 5.206], [5.499, 4.799, 20.525], [5.501, 8.3, 20.518], [8.026, 1.306, 20.719], [0.334, 8.211, 18.325], [8.023, 8.304, 20.716], [4.242, 1.299, 22.102], [5.505, 1.446, 18.356], [9.492, 4.802, 22.114], [2.772, 8.296, 20.709], [3.809, 9.428, 12.336], [1.287, 8.529, 16.64], [0.252, 1.312, 20.521], [1.792, 4.504, 16.858], [1.368, 6.571, 18.943], [4.244, 4.797, 22.108], [8.172, 2.891, 17.093], [10.257, 9.203, 15.306], [5.532, 3.051, 22.482], [9.082, 1.049, 17.396], [0.248, 4.8, 20.531], [9.492, 8.302, 22.103], [9.768, 5.693, 15.281], [0.549, 4.82, 18.324], [3.093, 3.045, 22.537], [1.04, 10.044, 18.887], [8.468, 10.106, 14.948], [0.284, 10.054, 22.465], [9.268, 8.917, 17.262], [1.66, 10.05, 20.998], [0.25, 8.298, 20.52], [2.776, 1.302, 20.712], [3.093, 10.047, 22.523], [1.471, 1.258, 16.81], [0.254, 1.394, 18.405], [5.6, 4.932, 18.413], [7.75, 5.85, 14.487], [8.342, 6.557, 22.536], [9.496, 1.303, 22.106], [5.503, 1.31, 20.523], [1.656, 3.05, 21.011], [9.958, 6.155, 17.172], [5.532, 10.05, 22.47], [6.656, 4.49, 16.663], [6.908, 6.552, 21.008], [2.827, 2.783, 17.079], [8.024, 4.803, 20.728], [6.692, 1.432, 16.72], [3.094, 6.552, 22.534], [5.324, 8.093, 18.291], [6.911, 10.054, 21.006], [1.602, 2.954, 18.885], [6.033, 3.382, 14.164], [7.63, 10.04, 16.773], [6.866, 3.033, 18.834], [4.241, 8.297, 22.098], [1.656, 6.547, 21.01], [8.345, 10.053, 22.534], [2.796, 9.971, 16.334], [0.283, 6.554, 22.482], [6.908, 3.053, 21.013], [3.679, 9.017, 17.846], [9.644, 3.317, 18.365], [6.518, 10.118, 18.765], [6.345, 8.518, 16.635], [6.729, 6.534, 18.947], [9.144, 3.825, 15.62], [1.286, 5.73, 14.578], [4.351, 3.261, 18.306], [8.344, 3.052, 22.542], [5.532, 6.551, 22.474], [0.284, 3.049, 22.485], [2.773, 4.798, 20.725], [3.24, 5.613, 9.075], [3.972, 1.01, 17.16], [8.103, 8.137, 13.344], [4.436, 6.316, 17.756], [6.391, 4.946, 14.972], [3.941, 9.136, 14.899], [5.071, 5.911, 14.907], [2.984, 5.395, 15.666], [4.674, 1.018, 14.395], [5.432, 7.893, 15.102], [6.229, 8.885, 13.585], [4.887, 9.905, 13.452], [9.75, 7.563, 14.391], [7.576, 10.469, 13.086], [2.466, 8.975, 13.59], [1.365, 10.032, 14.618]]}, "run_times": ["melt and quench of 2 cells with the learned potential PET-MAD, 64 runs (160 atoms): 2,052 to 5,844 s each on 4 vCPUs (AMD EPYC, Intel Xeon).", "r²SCAN relaxation, 127 runs (160 atoms): 99 to 671 s each on 16 vCPUs (AMD EPYC, Intel Xeon).", "HSE06 single point, 4 runs (160 atoms): 463 to 882 s each on 16 vCPUs (AMD EPYC, Intel Xeon)."]}